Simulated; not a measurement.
{"formula": "C4H6CuO5", "space_group": "Pmn2_1", "property": "band gap and magnetic moments under pressure", "method": {"name": "r²SCAN+rVV10, from cells of slightly less and more volume with the shape and atoms relaxed, at 0 K", "program": "dft", "known_error": "In our tests of r²SCAN on nine mostly stiff crystals without moments, the gap's dE/d ln V was on average 1.0 eV from the measured one and its dE/dP 7 meV per GPa, though a soft crystal's error per GPa can be many times that, and those tests say nothing of a magnet's slopes."}, "notes": ["Its molecules, chains or layers are only weakly bound to one another, so the modulus, and any slope per GPa, is rough.", "The remaining notes are on the crystal's structure and ground state.", "r²SCAN binds monovalent Cu in oxides too weakly against divalent Cu and the metal, by about 0.1 eV for each Cu atom in our test against measurement. So it makes Cu₂O unstable against CuO and Cu, though the real one is stable.", "Without a U, the gap in r²SCAN+rVV10 of a compound with moments on an open d shell can be several times too narrow.", "r²SCAN+rVV10 can choose the wrong magnetic order, or give one to a crystal that really has none."], "caution": "Some of these results are doubtful; see the notes after them.", "values": {"gap_slope_with_pressure_meV_per_GPa": 0.6, "gap_slope_with_log_volume_eV": -0.01, "least_direct_gap_slope_with_log_volume_eV": -0.08, "log_moment_slope_with_log_volume": 0.02, "hydrostatic_bulk_modulus_GPa": 18.9}, "structure": {"cell": {"a": 7.031, "b": 6.029, "c": 6.579}, "sites": [["Cu", "2a", 0, 0.0851, 0], ["H", "2a", 0, 0.4732, 0.5446], ["H", "2a", 0, 0.5861, 0.0872], ["H", "4b", 0.1103, 0.8575, 0.7054], ["H", "4b", 0.1264, 0.3275, 0.3547], ["C", "2a", 0, 0.427, 0.3843], ["C", "2a", 0, 0.631, 0.2492], ["C", "4b", 0.1769, 0.7748, 0.275], ["O", "2a", 0, 0.8006, 0.7784], ["O", "4b", 0.1958, 0.9478, 0.1667], ["O", "4b", 0.2005, 0.2842, 0.9028]], "relaxed_in": "r²SCAN+rVV10", "starting_structure": "a measured one from the Crystallography Open Database"}, "ground_state": {"method": "r²SCAN+rVV10", "program": "dft", "energy_above_hull_meV_per_atom": 114, "band_gap_eV": 1.61, "magnetic_order": "ferromagnetic", "kind_of_order_is_decided_in_this_method": false}, "notes_on_the_results": {"notes": ["With 2% less and more volume (steps of 0.02 in ln V), and the shape and atoms relaxed, in the same magnetic order, the pressure changes by +0.42 and −0.34 GPa, which is a bulk modulus of 18.9 GPa. Each 1% of volume changes a by −0.02%, b by 0.47% and c by 0.55%.", "The r²SCAN+rVV10 gap changes by 0 meV when squeezed and by 0 meV when stretched, so dE/d ln V is −0.01 eV and dE/dP is 0.6 meV per GPa.", "The least direct gap changes by +1 meV when squeezed and by −2 meV when stretched, so its dE/d ln V is −0.08 eV and its dE/dP is 4.3 meV per GPa.", "The integral of the spin density's size, which is 0.07 μB per atom, changes by −0.03% when squeezed and by +0.03% when stretched, so d ln m/d ln V is 0.02. The net moment doesn't change.", "A slope of under 1 eV in the volume is within the method's error, so even its sign is unsure.", "The remaining notes are on the crystal's structure and ground state.", "Its volume ends 5% smaller than in the measured structure from which it began. The calculation leaves out thermal and zero-point expansion.", "The magnetic order is undecided, since the lowest states are too close to rank with confidence."]}, "run_times": {"this_property": ["r²SCAN+rVV10 relaxation in a fixed cell, 8 runs (32 atoms, 150 k-points, spin-polarised): from 24 s (2 steps) to 92 s (8 steps) on 16 vCPUs (AMD EPYC), summing to 7.0 min.", "r²SCAN+rVV10 single point with band energies, 3 runs (32 atoms, 150 k-points, bands at 51 k-points, spin-polarised): 29 to 32 s each on 16 vCPUs (AMD EPYC), summing to 91 s.", "Together these used 2.3 vCPU-hours."]}}